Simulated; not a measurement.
{"formula": "Ag2TcF7", "space_group": "C2/c", "property": "magnetic ground state among collinear orders", "method": {"name": "r²SCAN", "program": "dft", "known_error": "On insulators without a U in our tests, it told rightly whether a magnet has a net moment or is an antiferromagnet in 124 of 135, missed measured ordered moments by 0.4 μB on average, and gave an order to 9 of 22 that really have none. Its competing phases and elements may have used any of our builds. Put on one zero, their energies agreed within 0.13 meV per atom in nine of ten, but about one magnetic run in fifty ended in another state."}, "notes": ["The moments are spins alone, and a site's is that within a sphere whose radius is about 0.4 of its atom's shortest bond. That holds only a third to three quarters of a 4d or 5d ion's spin.", "A label such as F2 counts that element's sites, in the structure's order."], "caution": "Some of these results are doubtful; see the notes after them.", "values": {"magnetic_order": "antiferromagnetic", "kind_of_order_is_decided_in_this_method": true, "net_moment_μB_per_formula_unit": 0.0, "site_moments_μB": {"Tc": [1.16, -1.16], "F2": [0.07, -0.07], "F4": [0.03, -0.03]}, "list_of_orders": [{"order": "the ground state's order (spins opposed in all of the Tc–Tc pairs at 4.66 Å and all at 5.25 Å)", "energy_meV_per_magnetic_atom": -2.5}, {"order": "spins opposed in all of the Tc–Tc pairs at 4.66 Å and half at 5.25 Å", "energy_meV_per_magnetic_atom": -2.2}, {"order": "spins opposed in all of the Tc–Tc pairs at 4.66 Å and none at 5.25 Å", "energy_meV_per_magnetic_atom": -2.1}, {"order": "spins opposed in half of the Tc–Tc pairs at 4.66 Å and half at 5.25 Å", "energy_meV_per_magnetic_atom": -1.4}, {"order": "parallel spins", "energy_meV_per_magnetic_atom": 0}]}, "structure": {"cell": {"a": 12.872, "b": 6.308, "c": 8.831, "beta": 129.48}, "sites": [["Ag", "8f", 0.189, 0.0738, 0.2741], ["Tc", "4e", 0, 0.6171, 0.25], ["F", "4e", 0, 0.9259, 0.25], ["F", "8f", 0.0892, 0.3456, 0.0251], ["F", "8f", 0.1172, 0.3698, 0.368], ["F", "8f", 0.1593, 0.3053, 0.7827]], "relaxed_in": "r²SCAN", "starting_structure": "a calculated one from the Alexandria database"}, "ground_state": {"method": "r²SCAN", "program": "dft", "energy_above_hull_meV_per_atom": 9}, "notes_on_the_results": {"notes": ["By their coarse meshes of k-points, the list's energies can be several meV off.", "Spins are opposed in all of the Tc–Tc pairs at 4.66 Å and in all at 5.25 Å. The spins form alternating (001) layers, 3.4 Å apart.", "This is the lowest state found from 11 collinear starts. The list's distances and energies, per Tc, are from rougher runs with fewer k-points, on the structure relaxed from parallel spins. With the full k-points, and relaxed only where that promised a gain, this state lies 2.5 meV per Tc below parallel spins. Relaxing this order promised next to no gain, so its structure is the one to which the parallel start relaxed. The list leaves out further states, from −1.4 up.", "Without a U, the gap in r²SCAN of a compound with moments on an open d shell can be several times too narrow."]}}